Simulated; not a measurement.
{"formula": "Rb3ThF7", "space_group": "Cm", "property": "relaxed structure and formation energy", "method": {"name": "r²SCAN", "program": "our DFT code", "known_error": "On oxides and halides in our tests, it missed measured formation enthalpies by 0.07 eV per atom and volumes by 1% on average. Its competing phases and elements may have used any of our builds. Put on one zero, their energies agreed within 0.13 meV per atom in nine of ten, but about one magnetic run in fifty ended in another state."}, "notes": ["A learned potential took the relaxation's first steps, and DFT finished it. No distortion of lower symmetry was looked for, except any that an order of spins or orbitals brings, so the crystal may be unstable against one.", "The values with spin–orbit coupling rest on a further run, with no atom moved. All the others leave it out. In our tests on ThN and ThTe, the coupling raised the formation energy by 0.01 eV per atom in our DFT code, but by 0.06 and 0.03 in VASP.", "The hull is built from a list of measured and predicted phases of these elements, in the same method. Most of those were relaxed by a learned potential and then loosely by DFT, which in a few left the potential's cell as it was.", "In our tests the cohesive energies of Th to Cm missed by up to 1 eV per atom.", "A label such as Rb1 counts that element's sites, in the structure's order.", "The formation energy is relative to bcc Rb, fcc Th and F₂ molecules.", "Our list of phases has no other structure of this formula, so none was compared.", "Thorium has no stable isotope, so this crystal is radioactive.", "The gap of a halide in r²SCAN is typically 25 to 35% too narrow, by our tests.", "With spin–orbit coupling a gap in r²SCAN is usually too narrow, so it needn't be nearer the real one than the gap without."], "values": {"formation_energy_eV_per_atom": -3.671, "energy_above_hull_meV_per_atom": 26, "cohesive_energy_eV_per_atom": 4.97, "band_gap_eV": 6.76, "gap_is_direct": false, "least_direct_gap_eV": 6.78, "density_g_per_cm3": 4.26, "volume_Å3_per_atom": 22.03, "magnetic_order": "none", "formation_energy_with_spin_orbit_eV_per_atom": -3.672, "band_gap_with_spin_orbit_eV": 6.51, "least_direct_gap_with_spin_orbit_eV": 6.55, "dimensions_of_bonding": 3, "is_polar": true, "nearest_neighbours_Å": {"Th–F": 2.29, "Rb–F": 2.75}, "neighbours": {"Rb1": "7 F at 2.75 to 3.08 Å", "Rb2": "7 F at 2.76 to 3.00 Å", "Th": "7 F (5 at 2.29, 1 at 2.30 and 1 at 2.31 Å)", "F1, F2, F3, F4 and F5": "1 Th at 2.29 to 2.31 Å and 3 Rb at 2.75 to 3.08 Å"}, "lowest_mixture_of_other_formulas": [{"formula": "Rb2ThF6", "space_group": "P-62m", "share_of_atoms": 0.545, "formation_energy_eV_per_atom": -3.876, "structure_is_from": "the Materials Project"}, {"formula": "Rb5ThF9", "space_group": "Cmc2_1", "share_of_atoms": 0.455, "formation_energy_eV_per_atom": -3.48, "structure_is_by_analogy": true}], "energy_above_that_mixture_meV_per_atom": 26}, "structure": {"cell": {"a": 9.103, "b": 8.677, "c": 7.463, "beta": 124.68}, "sites": [["Rb", "2a", 0, 0, 0], ["Rb", "4b", 0.0039, 0.2657, 0.5176], ["Th", "2a", 0.4567, 0, 0.983], ["F", "2a", 0.148, 0, 0.7617], ["F", "2a", 0.3658, 0, 0.2139], ["F", "2a", 0.6395, 0, 0.8631], ["F", "4b", 0.1331, 0.3143, 0.2313], ["F", "4b", 0.372, 0.2186, 0.7741]], "relaxed_in": "r²SCAN", "before_relaxation": {"source": "a calculated one from the Alexandria database", "space_group": "Cm", "cell": {"a": 9.156, "b": 8.898, "c": 7.497, "beta": 124.37}, "sites": [["Rb", "2a", 0, 0, 0], ["Rb", "4b", 0.0054, 0.2665, 0.5213], ["Th", "2a", 0.4636, 0, 0.9916], ["F", "2a", 0.1524, 0, 0.7585], ["F", "2a", 0.3662, 0, 0.2157], ["F", "2a", 0.6384, 0, 0.8621], ["F", "4b", 0.1408, 0.3204, 0.2387], ["F", "4b", 0.3757, 0.2182, 0.7865]]}}, "notes_on_the_results": {"notes": ["The relaxed crystal is itself among the listed phases, one from Alexandria.", "No moments survive from a start with parallel spins.", "The band gap is indirect, from the zone-boundary point k = (0, 0, 0.5) to Γ. The least direct gap lies at Γ. Here k is in the reciprocal axes of the conventional cell."]}, "run_times": {"relaxation_and_ground_state": ["The learned potential PET-MAD, first guess at the structure, which DFT may not use (11 atoms): 16 s on 4 vCPUs (AMD EPYC).", "Our DFT code, r²SCAN single point, 3 runs (11 atoms): from 8 s (32 k-points) to 29 s (180 k-points) on 4 vCPUs (Intel Xeon), summing to 66 s.", "Our DFT code, r²SCAN relaxation (11 atoms, 36 k-points, 5 steps): 17 s on 4 vCPUs (Intel Xeon).", "Our DFT code, r²SCAN single point with band energies (11 atoms, 36 k-points, bands at 106 k-points): 6 s on 16 vCPUs (AMD EPYC).", "Our DFT code, r²SCAN single point with band energies (11 atoms, 36 k-points, bands at 35 k-points): 18 s on 4 vCPUs (Intel Xeon).", "Our DFT code, r²SCAN+SOC single point with band energies, 2 runs (11 atoms, 32 k-points): 10 s (bands at 12 k-points) and 32 s (with a search for the band edges over many further k-points) on 16 vCPUs.", "Together these used 21 vCPU-minutes."]}}